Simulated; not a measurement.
{"formula": "Nb5Mo4Au", "space_group": "P4/mmm", "property": "electric field gradients and quadrupole couplings", "method": {"name": "r²SCAN", "program": "dft", "known_error": "These runs use's own PAW data, which differ from the ground state's."}, "notes": ["The gradients are for atoms at rest. Vzz is the tensor's principal value of largest size. A coupling is the size of eQVzz/h, for the isotope's tabulated quadrupole moment Q (Stone, IAEA, INDC(NDS)-0833, 2021). A site's number counts its element's sites in the structure's order.", "Spin–orbit coupling is left out, which can move the gradients at and beside Au. In our tests it moved some heavy elements' by next to nothing, and Bi's in Bi₂Se₃ by over half."], "values": {"sites": {"Nb1": {"Vzz_1e21_V_per_m2": null}, "Nb2": {"Vzz_1e21_V_per_m2": -1.44, "asymmetry": 0.0, "isotope": "93Nb", "quadrupole_coupling_size_MHz": 11.2, "highest_NQR_line_MHz": 1.86}, "Nb3": {"Vzz_1e21_V_per_m2": 4.83, "asymmetry": 0.0, "isotope": "93Nb", "quadrupole_coupling_size_MHz": 37.4, "highest_NQR_line_MHz": 6.23}, "Mo1": {"Vzz_1e21_V_per_m2": null}, "Mo2": {"Vzz_1e21_V_per_m2": 3.52, "asymmetry": 0.0, "isotope": "95Mo", "quadrupole_coupling_size_MHz": 1.87, "highest_NQR_line_MHz": 0.562}, "Au": {"Vzz_1e21_V_per_m2": -12.9, "asymmetry": 0.0, "Vzz_axis": "along c (towards a neighbouring Mo)", "isotope": "197Au", "quadrupole_coupling_size_MHz": 171, "highest_NQR_line_MHz": 85.6}}}, "structure": {"cell": {"a": 3.25, "c": 16.053}, "sites": [["Nb", "1a", 0, 0, 0], ["Nb", "2g", 0, 0, 0.1987], ["Nb", "2g", 0, 0, 0.3918], ["Mo", "2h", 0.5, 0.5, 0.0994], ["Mo", "2h", 0.5, 0.5, 0.3002], ["Au", "1d", 0.5, 0.5, 0.5]], "relaxed_in": "r²SCAN", "starting_structure": "a calculated one from the Alexandria database"}, "ground_state": {"method": "r²SCAN", "program": "dft", "energy_above_hull_meV_per_atom": 50, "magnetic_order": "none"}, "notes_on_the_results": {"notes": ["In 10²¹ V/m², Vzz comes out as under 0.005 in size at Nb1 and −0.75 (asymmetry 0.00) at Mo1. That isn't given as a value, since it changes much with the k-points.", "By Löwdin's projections in the DFT code, Au's d orbitals hold 9.51 electrons, and dxy + dx²−y² − (dxz + dyz)/2 − dz² is +0.04, with z along the axis of Vzz. These counts move charge from anions to cations, so they compare only between sites with like neighbours, and to about 0.03 electron. A positive imbalance makes Vzz more positive, but uneven p orbitals, which aren't counted, often outweigh it.", "The gradient at Au is less sure than the known error says. Those of linear gold(I) were 11 to 38% too small, and those of square-planar gold(III) up to 1.9 mm/s off, most of all where the measured one is near zero.", "At Nb2, Nb3 and Mo2, a coarser mesh of k-points may change the gradient by up to a quarter, or by 0.04 × 10²¹ V/m² where it is small."]}, "run_times": {"this_property": ["r²SCAN single point with electric field gradients (10 atoms, 2,352 k-points): 2.2 min on 4 vCPUs (Intel Xeon).", "r²SCAN single point with electric field gradients on a coarser k-mesh as a check (10 atoms, 1,176 k-points): 82 s on 4 vCPUs (Intel Xeon).", "r²SCAN single point (10 atoms, 484 k-points): 22 s on 4 vCPUs (AMD EPYC).", "Together these used 16 vCPU-minutes."]}}